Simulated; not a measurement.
{"formula": "Sr2IrPd3As4", "space_group": "P-4m2", "property": "Mössbauer parameters", "of": {"nucleus": "193Ir"}, "method": {"name": "r²SCAN", "program": "dft", "known_error": "These runs use the DFT code's usual PAW data, as the ground state did."}, "notes": ["The hyperfine field rests on the calculated magnetic order, leaves out its orbital and dipolar parts, which can be as large, and isn't given as a value. It has hardly been tested at this nucleus, and may be several times off.", "Spin–orbit coupling is left out, which can move the gradients at and beside Ir. In our tests it moved some heavy elements' by next to nothing, and Bi's in Bi₂Se₃ by over half.", "The gradients are those of the magnetic state, whose order, uneven filling of the orbitals or slight distortion can give a site a gradient or an asymmetry that the structure's symmetry forbids."], "caution": "The crystal's structure or ground state is in some doubt; see the notes after the results.", "structure": {"cell": {"a": 4.424, "c": 10.078}, "sites": [["Sr", "2g", 0, 0.5, 0.2546], ["Ir", "1a", 0, 0, 0], ["Pd", "1b", 0.5, 0.5, 0], ["Pd", "2g", 0, 0.5, 0.6249], ["As", "1c", 0.5, 0.5, 0.5], ["As", "1d", 0, 0, 0.5], ["As", "2g", 0, 0.5, 0.8755]], "relaxed_in": "r²SCAN", "starting_structure": "a calculated one from the Alexandria database"}, "values": {"sites": {"Ir": {"isomer_shift_mm_per_s": -0.72, "quadrupole_splitting_mm_per_s": -0.85, "Vzz_1e21_V_per_m2": -5.52, "asymmetry": 0, "Vzz_axis": "along c", "contact_hyperfine_field_T": null}}}, "ground_state": {"method": "r²SCAN", "program": "dft", "energy_above_hull_meV_per_atom": 96, "magnetic_order": "ferromagnetic", "kind_of_order_is_decided_in_this_method": false}, "notes_on_the_results": {"notes": ["The parameters are for atoms at rest. Velocities are for the γ ray of 73 keV. The splitting has the sign of eQVzz, for the ground level's tabulated quadrupole moment Q of +751 mb (Stone, IAEA, INDC(NDS)-0833, 2021).", "At Ir the calculation gives a contact hyperfine field of −3.5 T, counted as positive along the crystal's net spin moment.", "By Löwdin's projections in the DFT code, Ir's d orbitals hold 8.13 electrons, and dxy + dx²−y² − (dxz + dyz)/2 − dz² is −0.21, with z along the axis of Vzz. These counts move charge from anions to cations, so they compare only between sites with like neighbours, and to about 0.03 electron. A positive imbalance makes Vzz more positive, but uneven p orbitals, which aren't counted, often outweigh it.", "The isomer shift is against Ir metal, from the density at the nucleus by a straight line that is fitted to the measured shifts of 7 sites. So few sites make the known error itself unsure, and five of them are complex ions, which we calculated in salts of our own choice.", "The remaining notes are on the crystal's structure and ground state.", "The magnetic order is undecided, since the lowest states are too close to rank with confidence. DFT often gives a metal weak moments that the real one lacks, so this one's may not be real.", "The moments vanish in a run with spin–orbit coupling, so the magnetic order that is given may exist only without it."]}, "run_times": {"this_property": ["r²SCAN single point with electric field gradients (10 atoms, 2,028 k-points, spin-polarised): 3.4 min on 16 vCPUs (Intel Xeon).", "r²SCAN single point with electric field gradients on a coarser k-mesh as a check (10 atoms, 968 k-points, spin-polarised): 3.1 min on 4 vCPUs (Intel Xeon).", "r²SCAN single point (10 atoms, 432 k-points, spin-polarised): 1.9 min on 4 vCPUs (AMD EPYC).", "Together these used 74 vCPU-minutes."]}}